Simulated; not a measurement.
{"formula": "Ca5Sn2Bi6", "space_group": "Pbam", "property": "relaxed structure and formation energy", "method": {"name": "r²SCAN+rVV10", "program": "dft"}, "notes": ["A learned potential took the relaxation's first steps, and DFT finished it. No distortion of lower symmetry was looked for, except any that an order of spins or orbitals brings, so the crystal may be unstable against one.", "The values with spin–orbit coupling rest on a further run, with no atom moved. All the others leave it out.", "The hull is built from a list of measured and predicted phases of these elements, in the same method. Most of those were relaxed by a learned potential and then loosely by DFT, which in a few left the potential's cell as it was.", "Without spin–orbit coupling, which lowers free atoms of Tl, Pb, Bi and Po, the cohesive energy is too high.", "A label such as Ca1 counts that element's sites, in the structure's order.", "The formation energy is relative to fcc Ca, grey Sn and rhombohedral Bi.", "Our list of phases has no other structure of this formula, so none was compared.", "Its band edges weren't searched for again with spin–orbit coupling, so its gap with that may be too wide. Its two gaps alone don't show whether spin–orbit coupling has inverted the bands."], "caution": "Some of these results are doubtful; see the notes after them.", "values": {"formation_energy_eV_per_atom": -0.716, "energy_above_hull_meV_per_atom": 9, "cohesive_energy_eV_per_atom": 3.28, "band_gap_eV": 0.0, "states_at_fermi_level_per_eV_per_atom": 0.02, "unenhanced_sommerfeld_coefficient_mJ_per_K2_per_mol_of_atoms": 0.05, "density_g_per_cm3": 6.71, "volume_Å3_per_atom": 32.19, "magnetic_order": "none", "formation_energy_with_spin_orbit_eV_per_atom": -0.707, "band_gap_with_spin_orbit_eV": 0.07, "dimensions_of_bonding": 3, "is_polar": false, "nearest_neighbours_Å": {"Sn–Bi": 2.92, "Ca–Bi": 3.24}, "neighbours": {"Ca1": "6 Bi (4 at 3.33 and 2 at 3.38 Å) and 4 Sn at 3.90 Å", "Ca2": "6 Bi at 3.24 to 3.31 Å and 2 Sn at 3.58 Å", "Ca3": "7 Bi at 3.32 to 3.65 Å and 2 Sn at 3.83 Å", "Sn": "4 Bi (1 at 2.92, 2 at 2.96 and 1 at 2.98 Å) and 6 Ca (2 at 3.58, 2 at 3.83 and 2 at 3.90 Å)", "Bi1": "2 Sn at 2.96 Å and 4 Ca at 3.25 to 3.38 Å", "Bi2": "1 Sn at 2.98 Å, 6 Ca (2 at 3.26, 2 at 3.36 and 2 at 3.65 Å) and 1 Bi at 3.45 Å", "Bi3": "1 Sn at 2.92 Å and 6 Ca (2 at 3.24, 2 at 3.33 and 2 at 3.38 Å)"}, "shortest_distances_of_other_pairs_Å": {"Ca–Ca": 3.88}, "lowest_mixture_of_other_formulas": [{"formula": "Ca11Bi10", "space_group": "I4/mmm", "share_of_atoms": 0.538, "formation_energy_eV_per_atom": -0.98, "structure_is_from": "the Materials Project"}, {"formula": "CaBi2", "space_group": "Cmcm", "share_of_atoms": 0.308, "formation_energy_eV_per_atom": -0.641, "structure_is_from": "the Materials Project"}, {"formula": "Sn", "share_of_atoms": 0.154}], "energy_above_that_mixture_meV_per_atom": 9}, "structure": {"cell": {"a": 12.974, "b": 14.179, "c": 4.55}, "sites": [["Ca", "2a", 0, 0, 0], ["Ca", "4g", 0.1412, 0.2443, 0], ["Ca", "4g", 0.1466, 0.551, 0], ["Sn", "4h", 0.2061, 0.8808, 0.5], ["Bi", "4g", 0.1072, 0.7825, 0], ["Bi", "4h", 0.0649, 0.3939, 0.5], ["Bi", "4h", 0.1637, 0.0831, 0.5]], "relaxed_in": "r²SCAN+rVV10", "before_relaxation": {"source": "a guess, made by putting other elements into another crystal's structure, and relaxing or resizing it with learned potentials", "space_group": "Pbam", "cell": {"a": 13.048, "b": 14.325, "c": 4.576}, "sites": [["Ca", "2a", 0, 0, 0], ["Ca", "4g", 0.1394, 0.2425, 0], ["Ca", "4g", 0.1475, 0.55, 0], ["Sn", "4h", 0.2049, 0.8812, 0.5], ["Bi", "4g", 0.1111, 0.7824, 0], ["Bi", "4h", 0.0674, 0.3907, 0.5], ["Bi", "4h", 0.1622, 0.0815, 0.5]]}}, "notes_on_the_results": {"notes": ["The states at the Fermi level are averaged over about 0.1 eV. Its bands overlap so little that this average may be what gives it most of them, so they and the Sommerfeld coefficient are only rough.", "The relaxed crystal is itself among the listed phases, one built by analogy with a form of Ca₅Sn₂As₆.", "No moments survive from a start with parallel spins.", "Any gap is under 0.05 eV, as the valence and conduction bands touch or nearly do.", "Its bands, in r²SCAN+rVV10, touch or overlap only slightly, and that functional can close a real gap."], "on_the_method": {"known_error": "On compounds with a large volume per atom in our tests, it missed measured formation enthalpies by 0.06 eV per atom and volumes by 1.7% on average. Its competing phases and elements may have used any of our builds. Put on one zero, their energies agreed within 0.13 meV per atom in nine of ten, but about one magnetic run in fifty ended in another state."}}, "run_times": {"relaxation_and_ground_state": ["The learned potential PET-MAD, first guess at the structure, which DFT may not use (26 atoms): 17 s on 4 vCPUs (AMD EPYC).", "r²SCAN+rVV10 single point, 4 runs (26 atoms): from 15 s (40 k-points, light settings) to 36 s (108 k-points) on 16 vCPUs (Intel Xeon), summing to 95 s.", "r²SCAN+rVV10 relaxation (26 atoms, 60 k-points, 6 steps): 45 s on 16 vCPUs (Intel Xeon).", "r²SCAN+rVV10 single point with band energies, 2 runs (26 atoms, 81 k-points): 27 s (bands at 11 k-points) and 77 s (bands at 87 k-points) on 16 vCPUs (Intel Xeon).", "r²SCAN+rVV10 single point with density of states (26 atoms, 24 k-points, 192-point k-mesh for the density of states): 74 s on 16 vCPUs (Intel Xeon).", "r²SCAN+rVV10+SOC single point with density of states (26 atoms, 24 k-points, 192-point k-mesh for the density of states): 26 min on 16 vCPUs (Intel Xeon).", "r²SCAN+rVV10+SOC single point with band energies (26 atoms, 24 k-points, bands at 13 k-points): 1.8 min on 16 vCPUs (Intel Xeon).", "Together these used 8.7 vCPU-hours."]}}